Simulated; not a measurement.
{"formula": "Ag2TeSeS2", "space_group": "Cc", "property": "electric field gradients and quadrupole couplings", "method": {"name": "r²SCAN", "program": "dft", "known_error": "In our tests on 74 crystals, 83 quadrupole couplings of various elements lay typically 10% from the measured ones, and within 25% four times in five, though small ones can be far off."}, "notes": ["The gradients are for atoms at rest. Vzz is the tensor's principal value of largest size. A coupling is the size of eQVzz/h, for the isotope's tabulated quadrupole moment Q (Stone, IAEA, INDC(NDS)-0833, 2021). A site's number counts its element's sites in the structure's order.", "Spin–orbit coupling is left out, which can move the gradients at and beside Te. In our tests it moved some heavy elements' by next to nothing, and Bi's in Bi₂Se₃ by over half.", "The remaining notes are on the crystal's structure and ground state.", "r²SCAN puts Cu's and Ag's filled d levels too high, so such a compound's gap is typically 0.6 to 1.1 eV too narrow, and can close."], "caution": "Some of these results are doubtful; see the notes after them.", "values": {"sites": {"Ag1": {"Vzz_1e21_V_per_m2": 7.41, "asymmetry": 0.94}, "Ag2": {"Vzz_1e21_V_per_m2": -5.55, "asymmetry": 0.85}, "Te": {"Vzz_1e21_V_per_m2": -31.8, "asymmetry": 0.21}, "Se": {"Vzz_1e21_V_per_m2": 40.2, "asymmetry": 0.11}, "S1": {"Vzz_1e21_V_per_m2": 16.4, "asymmetry": 0.25, "Vzz_axis": "towards a neighbouring Te", "isotope": "33S", "quadrupole_coupling_size_MHz": 27.5, "highest_NQR_line_MHz": 13.9}, "S2": {"Vzz_1e21_V_per_m2": 19.1, "asymmetry": 0.22, "Vzz_axis": "towards a neighbouring Te", "isotope": "33S", "quadrupole_coupling_size_MHz": 32.1, "highest_NQR_line_MHz": 16.2}}}, "structure": {"cell": {"a": 6.891, "b": 11.704, "c": 7.999, "beta": 114.38}, "sites": [["Ag", "4a", 0, 0.0233, 0], ["Ag", "4a", 0.0438, 0.3038, 0.5671], ["Te", "4a", 0.0245, 0.355, 0.0445], ["Se", "4a", 0.4741, 0.3, 0.7472], ["S", "4a", 0.4052, 0.3791, 0.1931], ["S", "4a", 0.4151, 0.0168, 0.159]], "relaxed_in": "r²SCAN", "starting_structure": "a calculated one from the Open Quantum Materials Database"}, "ground_state": {"method": "r²SCAN", "program": "dft", "energy_above_hull_meV_per_atom": 1, "magnetic_order": "none"}, "notes_on_the_results": {"notes": ["By Löwdin's projections, S1's p orbital along the axis of Vzz holds 1.23 electrons, and the two across it 1.74 each on average; S2's p orbital along the axis of Vzz holds 1.19 electrons, and the two across it 1.76 each on average. These counts move charge from anions to cations, so they compare only between sites with like neighbours, and to about 0.03 electron. In our tests such counts followed large changes of a gradient, but not always those of about 10%.", "Where the asymmetry is near 1, Vzz's sign and axis say little."]}, "run_times": {"this_property": ["r²SCAN single point with electric field gradients (12 atoms, 135 k-points): 32 s on 4 vCPUs (AMD EPYC).", "r²SCAN single point (12 atoms, 135 k-points): 43 s on 4 vCPUs (AMD EPYC).", "Together these used 5.0 vCPU-minutes."]}}